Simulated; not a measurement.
{"formula": "Sc4SeS5", "space_group": "C2/m", "property": "point defect", "of": {"defect": "S on Se's site"}, "method": {"name": "HSE06 supercell at one k-point, with the atoms held where r²SCAN left them after a search in PBEsol, and corrected for its size", "program": "VASP 6.6.1, with our DFT code for the band gap and the permittivities, and pydefect 0.10.1 for the correction"}, "notes": ["Charges from +2 to −2 were calculated, in a supercell of 50 atoms whose images lie 9.8 Å apart. There, at one mean-value k-point, away from Γ, VASP relaxed 16 defect structures with PBEsol, and then, with r²SCAN, the best at each charge that the defect held. A relaxation stops, often at its first step in the second functional, once it is predicted to gain under 4 meV more in the first or 8 meV in the second, and that gain is counted. One that runs out of steps may have up to 50 meV left. The size correction (after Kumagai and Oba) uses a static permittivity of 14 to 21 by axis, from our DFT code's perturbation theory with r²SCAN. That functional gives this crystal a direct gap of only 0.44 eV, so the permittivity is a rough one, from a coarse k-mesh that avoids the points of high symmetry.", "VASP then ran HSE06 on one of the defect's structures and on the perfect cell, with the atoms held. Those are the states that were stable in r²SCAN or might become so, and the hybrid hasn't tested any other charge. The valence-band top is the perfect cell's highest level, moved by r²SCAN's step from its k-point to the true top, and the gap of 1.0 eV is HSE06's by our DFT code.", "An electron that might trap itself beside it wasn't sought. Only the nearest neighbours are listed, so longer bonds may be left out."], "caution": "The crystal's structure or ground state is in some doubt; see the notes after the results.", "structure": {"cell": {"a": 16.132, "b": 3.732, "c": 7.65, "beta": 105.49}, "sites": [["Sc", "4i", 0.1809, 0, 0.1175], ["Sc", "4i", 0.495, 0, 0.7297], ["Se", "2a", 0, 0, 0], ["S", "2c", 0, 0, 0.5], ["S", "4i", 0.3386, 0, 0.1343], ["S", "4i", 0.3379, 0, 0.674]], "relaxed_in": "r²SCAN", "starting_structure": "a calculated one from the Alexandria database"}, "values": {"host_band_gap_eV": 0.99, "stable_charges": [0], "transition_levels": []}, "ground_state": {"method": "r²SCAN", "program": "our DFT code", "energy_above_hull_meV_per_atom": 95, "magnetic_order": "none"}, "notes_on_the_results": {"notes": ["The defect is neutral at every Fermi level, with no level found in the gap. No positive state was found to be stable in the gap. No negative state was found to be stable in the gap.", "Counting from the valence-band top, the study from r²SCAN's energies, in the same gap, has no level in the gap.", "At a charge of 0, it has 6 Sc at 2.71 to 2.76 Å, where Se had 6 Sc at 2.77 to 2.82 Å.", "The remaining notes are on the crystal's structure and ground state.", "In r²SCAN, a gap as narrow as this crystal's is often half the real one, or less."], "on_the_method": {"known_error": "This sort of defect wasn't checked systematically, but donors' levels deeper than 0.1 eV were 0.3 eV from measured ones on average, and anion vacancies' 0.5 eV."}}, "run_times": {"this_property": ["Our DFT code, r²SCAN single point (10 atoms, 36 k-points): 7 s on 4 vCPUs (AMD EPYC).", "Our DFT code, HSE06 single point with band energies (10 atoms, 80 k-points, bands at 2 k-points): 2.3 min on 16 vCPUs (AMD EPYC).", "Our DFT code, r²SCAN single point with band energies (10 atoms, 96 k-points, bands at 4 k-points): 12 s on 4 vCPUs (AMD EPYC).", "Our DFT code, r²SCAN DFPT permittivity and Born charges with their ground state (10 atoms, 36 k-points): 82 s on 16 vCPUs (AMD EPYC).", "Our DFT code, r²SCAN DFPT Γ-point phonons with their ground state (10 atoms, 36 k-points): 5.0 min on 16 vCPUs (AMD EPYC).", "pydefect, finite-size charge corrections, 18 runs: 2 to 4 s each on 4 vCPUs (AMD EPYC), summing to 46 s.", "Its runs, timed or not, include those on the perfect crystal, and the semilocal search for the defect's structures."]}}